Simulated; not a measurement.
{"formula": "BiMnGeO5", "space_group": "C2/c", "property": "relaxed structure and formation energy", "method": {"name": "r²SCAN+U (U = 1.7 eV on Mn)", "program": "dft", "known_error": "On oxides and halides with a U in our tests, it missed measured formation enthalpies by 0.03 eV per atom and volumes by 1% on average. Its competing phases and elements may have used one too. Put on one zero, their energies agreed within 0.13 meV per atom in nine of ten, but about one magnetic run in fifty ended in another state."}, "notes": ["A learned potential took the relaxation's first steps, and DFT finished it. No distortion of lower symmetry was looked for, except any that an order of spins or orbitals brings, so the crystal may be unstable against one.", "The values with spin–orbit coupling rest on a further run, with no atom moved and the spins started along c. All the others leave it out. In our tests on four compounds of Pb, formation energies lay 0.12 eV per atom below measured enthalpies on average without the coupling, and 0.03 below with it.", "The hull is built from a list of measured and predicted phases of these elements, in the same method. Most of those were relaxed by a learned potential and then loosely by DFT, which in a few left the potential's cell as it was.", "The energies of the metals with a U, and of O₂, F₂ and Cl₂, each have a shift that is fitted to measured formation enthalpies.", "A label such as O1 counts that element's sites, in the structure's order.", "Our list of phases has no other structure of this formula, so none was compared.", "Its gap is called direct or indirect in the zone of the magnetic cell, which is twice as large as the crystal's primitive cell and folds its bands.", "In our tests on oxides, the gap in r²SCAN with a U missed measured ones by 0.5 eV on average, and was about as often too wide as too narrow.", "r²SCAN+U can choose the wrong magnetic order, or give one to a crystal that really has none."], "caution": "Some of these results are doubtful; see the notes after them.", "values": {"formation_energy_eV_per_atom": -1.803, "energy_above_hull_meV_per_atom": 16, "band_gap_eV": 1.77, "gap_is_direct": false, "least_direct_gap_eV": 1.81, "density_g_per_cm3": 6.87, "volume_Å3_per_atom": 12.58, "magnetic_order": "antiferromagnetic", "kind_of_order_is_decided_in_this_method": true, "net_moment_μB_per_formula_unit": 0.0, "formation_energy_with_spin_orbit_eV_per_atom": -1.74, "band_gap_with_spin_orbit_eV": 1.73, "dimensions_of_bonding": 3, "is_polar": false, "nearest_neighbours_Å": {"Ge–O": 1.75, "Mn–O": 1.9, "Bi–O": 2.16}, "neighbours": {"Bi": "7 O (5 at 2.16 to 2.42 and 2 at 2.77 Å) [2 more O at 3.24 Å]", "Mn": "6 O (2 at 1.90, 2 at 1.95 and 2 at 2.33 Å) [MnO₆ octahedron, uneven bonds, angles 79 to 101°]", "Ge": "4 O (2 at 1.75 and 2 at 1.77 Å) [GeO₄ tetrahedron, angles 106 to 114°]", "O1": "2 Mn at 1.90 Å (133° apart) and 1 Bi at 2.16 Å", "O2": "1 Ge at 1.77 Å, 1 Mn at 2.33 Å and 2 Bi at 2.40 and 2.42 Å", "O3": "1 Ge at 1.75 Å, 1 Mn at 1.95 Å (Ge–O–Mn 136°) and 1 Bi at 2.77 Å"}, "shortest_distances_of_other_pairs_Å": {"Bi–Ge": 3.39, "Bi–Mn": 3.4, "Mn–Ge": 3.43, "Mn–Mn": 3.48, "Bi–Bi": 3.88}, "lowest_mixture_of_other_formulas": [{"formula": "Bi4Ge3O12", "space_group": "I-43d", "share_of_atoms": 0.528, "formation_energy_eV_per_atom": -1.696, "structure_is_from": "the Materials Project"}, {"formula": "Mn7GeO12", "space_group": "I4_1/acd", "share_of_atoms": 0.278, "formation_energy_eV_per_atom": -2.026, "structure_is_from": "the Materials Project"}, {"formula": "BiMn2O5", "space_group": "Pbam", "share_of_atoms": 0.111, "formation_energy_eV_per_atom": -1.814, "structure_is_from": "the Materials Project"}, {"formula": "GeO2", "space_group": "P4_2/mnm", "share_of_atoms": 0.083, "formation_energy_eV_per_atom": -1.917, "structure_is_from": "the Materials Project"}], "energy_above_that_mixture_meV_per_atom": 16}, "structure": {"cell": {"a": 6.609, "b": 9.536, "c": 6.959, "beta": 113.32}, "sites": [["Bi", "4e", 0, 0.3063, 0.25], ["Mn", "4a", 0, 0, 0], ["Ge", "4e", 0, 0.6619, 0.25], ["O", "4e", 0, 0.0797, 0.25], ["O", "8f", 0.1079, 0.2287, 0.6084], ["O", "8f", 0.1966, 0.4447, 0.9354]], "relaxed_in": "r²SCAN+U (U = 1.7 eV on Mn)", "before_relaxation": {"source": "a calculated one from the Alexandria database", "space_group": "C2/c", "cell": {"a": 6.699, "b": 9.621, "c": 7.067, "beta": 113.51}, "sites": [["Bi", "4e", 0, 0.3077, 0.25], ["Mn", "4a", 0, 0, 0], ["Ge", "4e", 0, 0.6612, 0.25], ["O", "4e", 0, 0.0792, 0.25], ["O", "8f", 0.1064, 0.2288, 0.6078], ["O", "8f", 0.1934, 0.449, 0.9323]]}}, "notes_on_the_results": {"notes": ["Through its 7 O, Bi shares edges with 2 Bi, 4 Mn and 1 Ge, and corners with 4 Ge. Through its 6 O, Mn shares edges with 4 Bi, and corners with 2 Mn (Mn–O–Mn 133°) and 4 Ge. Through its 4 O, Ge shares an edge with 1 Bi, and corners with 4 Bi and 4 Mn.", "The formation energy is relative to rhombohedral Bi, Mn's fitted energy, diamond Ge and O₂'s fitted energy.", "Occupations of the d shells' natural orbitals, out of 1 for each spin, with U = 1.7 eV on Mn: Mn, majority 1.00, 0.99 × 2, 0.98, 0.45 and minority 0.25, 0.12, 0.09, 0.07, 0.05.", "The electrons with a U may settle in several states, and this is the lowest that a search found in this cell."]}, "run_times": {"relaxation_and_ground_state": ["The learned potential PET-OMat, first guess at the structure, which DFT may not use (16 atoms): 11 s on 4 vCPUs (AMD EPYC).", "r²SCAN+U single point, 13 runs (spin-polarised): from 9 s (16 atoms, 30 k-points, light settings) to 22 s (32 atoms, 16 k-points, light settings) on 4 vCPUs (AMD EPYC), summing to 3.1 min.", "r²SCAN+U single point, 6 runs (spin-polarised): from 9 s (32 atoms, 18 k-points, light settings) to 35 s (32 atoms, 96 k-points) on 16 vCPUs (AMD EPYC), summing to 1.7 min.", "r²SCAN+U search for the lowest filling of the orbitals, 2 runs (spin-polarised, light settings): 11 s (16 atoms, 18 k-points) and 24 s (32 atoms, 8 k-points) on 4 vCPUs (AMD EPYC).", "r²SCAN+U relaxation (16 atoms, 48 k-points, spin-polarised, 6 steps): 19 s on 16 vCPUs (AMD EPYC).", "r²SCAN+U single point with band energies, 4 runs (32 atoms, spin-polarised): from 14 s (20 k-points, bands at 13 k-points) to 61 s (96 k-points, bands at 87 k-points) on 16 vCPUs (AMD EPYC), summing to 2.3 min.", "r²SCAN+U+SOC single point with band energies (32 atoms, 20 k-points, bands at 13 k-points): 3.5 min on 16 vCPUs (AMD EPYC).", "Together these used 2.3 vCPU-hours."]}}